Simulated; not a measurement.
{"series": "On surfaces of AlF₃, a metal atom takes 2 dmae in exchange for the surface's halide", "what_changes": "the face or the site", "about": "These values are gathered from the members' own records, and the series may have further members that aren't given here. A pair of members is compared in the methods that have both. The methods disagree on it if two put it in opposite orders, each by more than any stated margin, and it's otherwise too close to tell if one is within that margin. Signs are counted likewise. A percentage is null where the mean size is within the margin. Agreement between methods doesn't show that they're right.", "quantities": [{"quantity": "the energy to take up the last ligand from its acid, in eV", "methods_and_checks": ["A model of a step in thermal atomic layer etching. Materials and reagents are varied systematically, so this pair needn't be a known or workable etch. Each value is the energy of its equation's right side less the left, so a large positive one is a very unfavourable step. What isn't in square brackets is a gas. Each gas is the one written molecule, though some would condense or form dimers, as those of Al and Ga do strongly. Plane-wave PAW DFT, with no zero-point terms. Learned potentials proposed the structures, r²SCAN+rVV10 converged them, and any other method is a single point on those. RPBE has no dispersion term, so can put a state that dispersion binds, as it does a large adsorbed molecule, far too high. This sort missed our check against the temperatures at which chlorosilanes and TiCl₄ begin to etch fluoride powders, which tests only an order. Over 17 cases, the energy of an atom's whole removal from one flat face in r²SCAN+rVV10 put 28 of 38 like pairs (74%) in the measured order, where the mark was 75% and chance gives 50%. Those cases rest on seven slabs, and no other ligand or sort of surface was tested. With two or more ligands on the atom, one search alone can miss a far lower form. "], "members": [{"member": "α-AlF₃(01-12) at its fivefold site", "note": "[Al with 1 dmae] + Hdmae → [Al with 2 dmae] + HF. With 1 dmae, 1 of the surface's own F has gone to a new site, and that state's energy includes this, on which the methods can differ much. With 2 dmae, 1 of the surface's own F has gone to a new site, and that state's energy includes this, on which the methods can differ much. dmae is 2-dimethylaminoethoxide.", "r²SCAN+rVV10": -0.32, "HSE06-D3(BJ)": -0.18, "rev-vdW-DF2": -0.15, "RPBE": 1.26, "ωB97M-V": -0.39}, {"member": "α-AlF₃(01-12) at its sixfold site", "note": "[Al with 1 dmae] + Hdmae → [Al with 2 dmae] + HF. With 2 dmae, 1 of the surface's own F has gone to a new site, and that state's energy includes this, on which the methods can differ much. dmae is 2-dimethylaminoethoxide.", "r²SCAN+rVV10": -0.6, "HSE06-D3(BJ)": -0.46, "rev-vdW-DF2": -0.47, "RPBE": 0.8, "ωB97M-V": -0.69}, {"member": "α-AlF₃(01-12) with one added AlF₃ unit", "note": "[Al with 1 dmae] + Hdmae → [Al with 2 dmae] + HF. dmae is 2-dimethylaminoethoxide.", "r²SCAN+rVV10": -0.73, "HSE06-D3(BJ)": -0.6, "rev-vdW-DF2": -0.51, "ωB97M-V": -0.81}]}, {"quantity": "the energy for the atom to leave with its ligands, in eV", "methods_and_checks": ["A model of a step in thermal atomic layer etching. Materials and reagents are varied systematically, so this pair needn't be a known or workable etch. Each value is the energy of its equation's right side less the left, so a large positive one is a very unfavourable step. What isn't in square brackets is a gas. Each gas is the one written molecule, though some would condense or form dimers, as those of Al and Ga do strongly. Plane-wave PAW DFT, with no zero-point terms. Learned potentials proposed the structures, r²SCAN+rVV10 converged them, and any other method is a single point on those. RPBE has no dispersion term, so can put a state that dispersion binds, as it does a large adsorbed molecule, far too high. This sort missed our check against the temperatures at which chlorosilanes and TiCl₄ begin to etch fluoride powders, which tests only an order. Over 17 cases, the energy of an atom's whole removal from one flat face in r²SCAN+rVV10 put 28 of 38 like pairs (74%) in the measured order, where the mark was 75% and chance gives 50%. Those cases rest on seven slabs, and no other ligand or sort of surface was tested. With two or more ligands on the atom, one search alone can miss a far lower form. "], "members": [{"member": "α-AlF₃(01-12) at its fivefold site", "note": "[Al with 2 dmae] → [vacancy] + AlF(dmae)₂. With 2 dmae, 1 of the surface's own F has gone to a new site, and that state's energy includes this, on which the methods can differ much. In r²SCAN+rVV10 the vacancy can heal by 0.7 eV.", "r²SCAN+rVV10": 6.2, "HSE06-D3(BJ)": 5.61, "rev-vdW-DF2": 5.16, "RPBE": 1.72, "ωB97M-V": 6.12}, {"member": "α-AlF₃(01-12) at its sixfold site", "note": "[Al with 2 dmae] → [vacancy] + AlF(dmae)₂. With 2 dmae, 1 of the surface's own F has gone to a new site, and that state's energy includes this, on which the methods can differ much. In r²SCAN+rVV10 the vacancy can heal by 0.8 eV.", "r²SCAN+rVV10": 6.24, "HSE06-D3(BJ)": 5.63, "rev-vdW-DF2": 5.19, "RPBE": 1.83, "ωB97M-V": 6.17}, {"member": "α-AlF₃(01-12) with one added AlF₃ unit", "note": "[Al with 2 dmae] → [vacancy] + AlF(dmae)₂.", "r²SCAN+rVV10": 4.32, "HSE06-D3(BJ)": 3.84, "rev-vdW-DF2": 3.45, "RPBE": 0.35, "ωB97M-V": 4.28}], "agreement": {"margin": 0.03, "all methods but RPBE": {"on_each_member's_sign": {"agree": 3, "disagree": 0}, "on_each_pair's_order": {"agree": 2, "disagree": 0, "too_close_to_tell": 1}}, "all methods": {"on_each_member's_sign": {"agree": 3, "disagree": 0}, "on_each_pair's_order": {"agree": 2, "disagree": 0, "too_close_to_tell": 1}}, "HSE06-D3(BJ) against r²SCAN+rVV10": {"on_each_member's_sign": {"agree": 3, "disagree": 0}, "on_each_pair's_order": {"agree": 2, "disagree": 0, "too_close_to_tell": 1}, "mean_difference": -0.56, "mean_absolute_difference_as_percent_of_the_mean_size": 10.0, "mean_absolute_difference_in_changes_between_members_as_percent_of_their_mean_size": 6.8}, "rev-vdW-DF2 against r²SCAN+rVV10": {"on_each_member's_sign": {"agree": 3, "disagree": 0}, "on_each_pair's_order": {"agree": 2, "disagree": 0, "too_close_to_tell": 1}, "mean_difference": -0.987, "mean_absolute_difference_as_percent_of_the_mean_size": 17.7, "mean_absolute_difference_in_changes_between_members_as_percent_of_their_mean_size": 9.4}, "ωB97M-V against r²SCAN+rVV10": {"on_each_member's_sign": {"agree": 3, "disagree": 0}, "on_each_pair's_order": {"agree": 3, "disagree": 0}, "mean_difference": -0.0633, "mean_absolute_difference_as_percent_of_the_mean_size": 1.1, "mean_absolute_difference_in_changes_between_members_as_percent_of_their_mean_size": 2.1}, "RPBE against r²SCAN+rVV10": {"on_each_member's_sign": {"agree": 3, "disagree": 0}, "on_each_pair's_order": {"agree": 3, "disagree": 0}, "mean_difference": -4.29, "mean_absolute_difference_as_percent_of_the_mean_size": 76.7, "mean_absolute_difference_in_changes_between_members_as_percent_of_their_mean_size": 26.6}}}, {"quantity": "the energy of the whole removal from this site, in eV", "methods_and_checks": ["A model of a step in thermal atomic layer etching. Materials and reagents are varied systematically, so this pair needn't be a known or workable etch. Each value is the energy of its equation's right side less the left, so a large positive one is a very unfavourable step. What isn't in square brackets is a gas. Each gas is the one written molecule, though some would condense or form dimers, as those of Al and Ga do strongly. Plane-wave PAW DFT, with no zero-point terms. Learned potentials proposed the structures, r²SCAN+rVV10 converged them, and any other method is a single point on those. RPBE has no dispersion term, so can put a state that dispersion binds, as it does a large adsorbed molecule, far too high. This sort missed our check against the temperatures at which chlorosilanes and TiCl₄ begin to etch fluoride powders, which tests only an order. Over 17 cases, the energy of an atom's whole removal from one flat face in r²SCAN+rVV10 put 28 of 38 like pairs (74%) in the measured order, where the mark was 75% and chance gives 50%. Those cases rest on seven slabs, and no other ligand or sort of surface was tested. With two or more ligands on the atom, one search alone can miss a far lower form. "], "members": [{"member": "α-AlF₃(01-12) at its fivefold site", "note": "[surface] + 2 Hdmae → [vacancy] + AlF(dmae)₂ + 2 HF. In r²SCAN+rVV10 the vacancy can heal by 0.7 eV.", "r²SCAN+rVV10": 4.61, "HSE06-D3(BJ)": 4.24, "rev-vdW-DF2": 3.89, "RPBE": 3.08, "ωB97M-V": 4.37}, {"member": "α-AlF₃(01-12) at its sixfold site", "note": "[surface] + 2 Hdmae → [vacancy] + AlF(dmae)₂ + 2 HF. In r²SCAN+rVV10 the vacancy can heal by 0.8 eV.", "r²SCAN+rVV10": 4.68, "HSE06-D3(BJ)": 4.31, "rev-vdW-DF2": 3.94, "RPBE": 3.16, "ωB97M-V": 4.43}, {"member": "α-AlF₃(01-12) with one added AlF₃ unit", "note": "[surface] + 2 Hdmae → [vacancy] + AlF(dmae)₂ + 2 HF.", "r²SCAN+rVV10": 2.43, "HSE06-D3(BJ)": 2.2, "rev-vdW-DF2": 1.98, "RPBE": 1.66, "ωB97M-V": 2.23}], "agreement": {"margin": 0.03, "all methods but RPBE": {"on_each_member's_sign": {"agree": 3, "disagree": 0}, "on_each_pair's_order": {"agree": 3, "disagree": 0}}, "all methods": {"on_each_member's_sign": {"agree": 3, "disagree": 0}, "on_each_pair's_order": {"agree": 3, "disagree": 0}}, "HSE06-D3(BJ) against r²SCAN+rVV10": {"on_each_member's_sign": {"agree": 3, "disagree": 0}, "on_each_pair's_order": {"agree": 3, "disagree": 0}, "mean_difference": -0.323, "mean_absolute_difference_as_percent_of_the_mean_size": 8.3, "mean_absolute_difference_in_changes_between_members_as_percent_of_their_mean_size": 6.2}, "rev-vdW-DF2 against r²SCAN+rVV10": {"on_each_member's_sign": {"agree": 3, "disagree": 0}, "on_each_pair's_order": {"agree": 3, "disagree": 0}, "mean_difference": -0.637, "mean_absolute_difference_as_percent_of_the_mean_size": 16.3, "mean_absolute_difference_in_changes_between_members_as_percent_of_their_mean_size": 12.9}, "ωB97M-V against r²SCAN+rVV10": {"on_each_member's_sign": {"agree": 3, "disagree": 0}, "on_each_pair's_order": {"agree": 3, "disagree": 0}, "mean_difference": -0.23, "mean_absolute_difference_as_percent_of_the_mean_size": 5.9, "mean_absolute_difference_in_changes_between_members_as_percent_of_their_mean_size": 2.2}, "RPBE against r²SCAN+rVV10": {"on_each_member's_sign": {"agree": 3, "disagree": 0}, "on_each_pair's_order": {"agree": 3, "disagree": 0}, "mean_difference": -1.27, "mean_absolute_difference_as_percent_of_the_mean_size": 32.6, "mean_absolute_difference_in_changes_between_members_as_percent_of_their_mean_size": 33.8}}}]}